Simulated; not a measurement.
{"formula": "BaNi2Zn", "space_group": "R-3m", "property": "relaxed structure and formation energy", "method": {"name": "r²SCAN", "program": "dft", "known_error": "On alloys and other crystals with few anions or none in our tests, it missed measured formation enthalpies by 0.05 eV per atom and volumes by 1.5% on average. Its competing phases and elements may have used one too. Put on one zero, their energies agreed within 0.13 meV per atom in nine of ten, but about one magnetic run in fifty ended in another state."}, "notes": ["A learned potential took the relaxation's first steps, and DFT finished it. No distortion of lower symmetry was looked for, except any that an order of spins or orbitals brings, so the crystal may be unstable against one.", "The hull is built from a list of measured and predicted phases of these elements, in the same method. Most of those were relaxed by a learned potential and then loosely by DFT, which in a few left the potential's cell as it was.", "In our tests the cohesive energies of 22 transition metals missed by 0.4 eV per atom on average, and a compound carries its elements' errors in proportion.", "The states at the Fermi level are averaged over about 0.1 eV.", "The formation energy is relative to bcc Ba, ferromagnetic fcc Ni and hcp Zn.", "Our list of phases has no other structure of this formula, so none was compared."], "structure": {"cell": {"a": 4.203, "c": 16.172}, "sites": [["Ba", "3a", 0, 0, 0], ["Ni", "6c", 0, 0, 0.1803], ["Zn", "3b", 0, 0, 0.5]], "relaxed_in": "r²SCAN", "before_relaxation": {"source": "a calculated one from the Open Quantum Materials Database", "space_group": "R-3m", "cell": {"a": 4.235, "c": 16.304}, "sites": [["Ba", "3a", 0, 0, 0], ["Ni", "6c", 0, 0, 0.1826], ["Zn", "3b", 0, 0, 0.5]]}}, "values": {"formation_energy_eV_per_atom": -0.142, "energy_above_hull_meV_per_atom": 0, "cohesive_energy_eV_per_atom": 3.35, "band_gap_eV": 0.0, "states_at_fermi_level_per_eV_per_atom": 0.64, "unenhanced_sommerfeld_coefficient_mJ_per_K2_per_mol_of_atoms": 1.5, "density_g_per_cm3": 6.44, "volume_Å3_per_atom": 20.62, "magnetic_order": "none", "dimensions_of_bonding": 3, "is_polar": false, "nearest_neighbours_Å": {"Ni–Zn": 2.44, "Ba–Ni": 2.92}, "neighbours": {"Ba": "8 Ni (2 at 2.92 and 6 at 3.47 Å, the nearest two 180° apart) and 6 Zn at 3.63 Å", "Ni": "3 Zn at 2.44 Å, 3 Ni at 2.47 Å and 4 Ba (1 at 2.92 and 3 at 3.47 Å)", "Zn": "6 Ni at 2.44 Å and 6 Ba at 3.63 Å [icosahedron]"}, "lowest_mixture_of_other_formulas": [{"formula": "NiZn", "space_group": "P4/mmm", "share_of_atoms": 0.375, "formation_energy_eV_per_atom": -0.254, "structure_is_from": "the Materials Project"}, {"formula": "Ba2Ni3", "space_group": "P-3m1", "share_of_atoms": 0.312, "formation_energy_eV_per_atom": -0.018, "structure_is_from": "OQMD"}, {"formula": "Ba2Ni2Zn", "space_group": "R-3m", "share_of_atoms": 0.312, "formation_energy_eV_per_atom": -0.113, "structure_is_from": "Alexandria"}], "energy_above_that_mixture_meV_per_atom": -6}, "notes_on_the_results": {"notes": ["The relaxed crystal is itself among the listed phases, one from OQMD.", "No lower state came from starting with parallel or opposed spins."]}, "run_times": {"relaxation_and_ground_state": ["The learned potential PET-OMat, first guess at the structure, which DFT may not use (4 atoms): 8 s on 4 vCPUs (AMD EPYC).", "r²SCAN single point, 9 runs: from 7 s (4 atoms, 128 k-points, spin-polarised) to 18 s (8 atoms, 392 k-points, spin-polarised, light settings) on 4 vCPUs (AMD EPYC), summing to 94 s.", "r²SCAN single point, 2 runs (8 atoms, 392 k-points, spin-polarised, light settings): 14 to 16 s each on 16 vCPUs (AMD EPYC).", "r²SCAN relaxation (4 atoms, 500 k-points, 5 steps): 13 s on 4 vCPUs (AMD EPYC).", "r²SCAN relaxation (4 atoms, 2,560 k-points, 5 steps): 13 s on 16 vCPUs (AMD EPYC).", "r²SCAN single point with band energies (4 atoms, 675 k-points, bands at 264 k-points): 21 s on 4 vCPUs (AMD EPYC).", "Together these used 21 vCPU-minutes."]}}